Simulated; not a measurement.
{"formula": "RbLiNpSe3", "space_group": "P2_1/m", "property": "magnetic ground state among collinear orders", "method": {"name": "r²SCAN+rVV10", "program": "dft", "known_error": "On compounds of Ce, Yb and the actinides in our tests, it told rightly whether a magnet has a net moment or is an antiferromagnet in 29 of 41, and gave moments to 30 of 43 that have no magnetic order."}, "notes": ["The moments are spins alone, and a site's is that within a sphere whose radius is about 0.4 of its atom's shortest bond.", "A label such as Se2 counts that element's sites, in the structure's order.", "The values with spin–orbit coupling rest on a further run, with no atom moved and the spins started along c. All the others leave it out. A small change in an actinide's spin doesn't show that the coupling matters little.", "A partly filled 5f shell has several states in r²SCAN, and a calculation can end in one that is up to 0.1 eV per atom above the lowest, with another gap and another ranking of the magnetic orders.", "The moments on neptunium are the spins alone, without the orbital moment, which opposes the spin and is usually as large or larger. The real moments on neptunium, and their order, may be quite different, or they may vanish.", "The fillings of the 5f orbitals in these states weren't compared, so some of the difference between them may not be a coupling of the spins.", "r²SCAN puts the filled 5f levels of neptunium too high and the empty ones too low, so the real gap may be much wider than r²SCAN's.", "With spin–orbit coupling a gap in r²SCAN+rVV10 is usually too narrow, so it needn't be nearer the real one than the gap without."], "caution": "Some of these results are doubtful; see the notes after them.", "structure": {"cell": {"a": 9.097, "b": 4.253, "c": 9.578, "beta": 107.25}, "sites": [["Rb", "2e", 0.2105, 0.25, 0.2572], ["Li", "2e", 0.0788, 0.25, 0.5942], ["Np", "2e", 0.681, 0.25, 0.1541], ["Se", "2e", 0.122, 0.25, 0.8691], ["Se", "2e", 0.5332, 0.25, 0.8444], ["Se", "2e", 0.7926, 0.25, 0.453]], "relaxed_in": "r²SCAN+rVV10", "starting_structure": "a calculated one from the Alexandria database"}, "values": {"magnetic_order": "antiferromagnetic", "kind_of_order_is_decided_in_this_method": true, "net_moment_μB_per_formula_unit": 0.0, "site_moments_μB": {"Np": [3.01, -3.01], "Se2": [0.04, -0.04], "Se3": [0.05, -0.05]}, "with_spin_orbit": {"sizes_of_spin_moments_μB": {"Np": 2.84}}, "without_it_on_the_same_k_points": {"sizes_of_spin_moments_μB": {"Np": 3.01}}, "list_of_orders": [{"order": "the ground state's order (spins opposed in 3/4 of the Np–Np pairs at 4.24 Å, half at 7.59 Å and half at 7.66 Å)", "energy_meV_per_magnetic_atom": -110}, {"order": "spins opposed in none of the Np–Np pairs at 4.24 Å, none at 7.59 Å and all at 7.66 Å", "energy_meV_per_magnetic_atom": -1.3}, {"order": "spins opposed in none of the Np–Np pairs at 4.24 Å, all at 7.59 Å and all at 7.66 Å", "energy_meV_per_magnetic_atom": -1.0}, {"order": "spins opposed in none of the Np–Np pairs at 4.24 Å, all at 7.59 Å and none at 7.66 Å", "energy_meV_per_magnetic_atom": -0.4}, {"order": "parallel spins", "energy_meV_per_magnetic_atom": 0}]}, "ground_state": {"method": "r²SCAN+rVV10", "program": "dft", "energy_above_hull_meV_per_atom": 28}, "notes_on_the_results": {"notes": ["By their coarse meshes of k-points, the list's energies can be several meV off.", "The crystal lies 28 meV per atom above another structure of this formula, one from OQMD in space group Cmcm.", "Spins are opposed in all of the Np–Np pairs at 4.25 Å and in half at 4.28 Å. The spins form alternating (012) layers, 3.1 Å apart.", "This is the lowest state found from nine collinear starts. The list's distances and energies, per Np, are from rougher runs with fewer k-points, on the structure relaxed from parallel spins. With the two compared states relaxed and with the full k-points, this state lies 115 meV per Np below parallel spins. The list leaves out further states, from −0.4 up. In the list, the states at −1.3, −1.0, −0.4 and 0 are metals.", "The ground state's band edges weren't searched for again with spin–orbit coupling, so its gap with that may be too wide."]}}